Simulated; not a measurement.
{"series": "Fluorite oxides with 4 S on anion sites, in a cell of 32 formula units, stress-free", "what_changes": "the host", "about": "These values are gathered from the members' own records, and the series may have further members that aren't given here. A pair of members is compared in the methods that have both. The methods disagree on it if two put it in opposite orders, each by more than any stated margin, and it's otherwise too close to tell if one is within that margin. Signs are counted likewise. A percentage is null where the mean size is within the margin. Agreement between methods doesn't show that they're right.", "quantities": [{"quantity": "the monoclinic (P2₁/c) phase's energy over the polar phase's, in meV per formula unit", "methods_and_checks": ["DFT, from structures that the learned potential PET-MAD proposed. Each semilocal functional has its own relaxations, and any other method is a single point on those of r²SCAN+rVV10. The nearest checks against measurements follow, for r²SCAN+rVV10. The tetragonal phase's energy over the monoclinic's at 0 K, against the heats of that change in hot HfO2 and ZrO2: 28% too high on 2 values (mark 30%); the change is 98% off. This missed our marks. Whether the dopants with which one lab found a high remanent polarisation (Y, La, Sr, Ba, Nd, Sm and Er) favour polar over monoclinic HfO2, at 6.25%, more than those with a low one (Al, Ga, In, Mg, Co and Ni): 42 of 42 pairs go the right way. This met our marks. The order within either group wasn't tested. Which way HfO2's phases move with more Y, Sr, Ba, Mg or Ce, against experiment: 5 of 6 go the right way. This met our marks. The wrong one is Mg's."], "members": [{"member": "Hf0.5Zr0.5O2", "r²SCAN+rVV10": -58.5, "r²SCAN": -68.7, "PBEsol": -67.6, "LDA": -60.7, "HSE06": -78.1}, {"member": "HfO2", "r²SCAN+rVV10": -65.6, "r²SCAN": -76.9, "PBEsol": -75.0, "LDA": -68.6, "HSE06": -83.4}, {"member": "ZrO2", "r²SCAN+rVV10": -57.4, "r²SCAN": -67.8, "PBEsol": -68.1, "LDA": -60.5, "HSE06": -77.6}], "agreement": {"margin": 2.0, "all methods": {"on_each_member's_sign": {"agree": 3, "disagree": 0}, "on_each_pair's_order": {"agree": 2, "disagree": 0, "too_close_to_tell": 1}}, "r²SCAN against r²SCAN+rVV10": {"on_each_member's_sign": {"agree": 3, "disagree": 0}, "on_each_pair's_order": {"agree": 2, "disagree": 0, "too_close_to_tell": 1}, "mean_difference": -10.6, "mean_absolute_difference_as_percent_of_the_mean_size": 17.6, "mean_absolute_difference_in_changes_between_members_as_percent_of_their_mean_size": 13.4}, "PBEsol against r²SCAN+rVV10": {"on_each_member's_sign": {"agree": 3, "disagree": 0}, "on_each_pair's_order": {"agree": 2, "disagree": 0, "too_close_to_tell": 1}, "mean_difference": -9.73, "mean_absolute_difference_as_percent_of_the_mean_size": 16.1, "mean_absolute_difference_in_changes_between_members_as_percent_of_their_mean_size": 19.5}, "LDA against r²SCAN+rVV10": {"on_each_member's_sign": {"agree": 3, "disagree": 0}, "on_each_pair's_order": {"agree": 2, "disagree": 0, "too_close_to_tell": 1}, "mean_difference": -2.77, "mean_absolute_difference_as_percent_of_the_mean_size": 4.6, "mean_absolute_difference_in_changes_between_members_as_percent_of_their_mean_size": 11.0}, "HSE06 against r²SCAN+rVV10": {"on_each_member's_sign": {"agree": 3, "disagree": 0}, "on_each_pair's_order": {"agree": 2, "disagree": 0, "too_close_to_tell": 1}, "mean_difference": -19.2, "mean_absolute_difference_as_percent_of_the_mean_size": 31.7, "mean_absolute_difference_in_changes_between_members_as_percent_of_their_mean_size": 29.3}}}, {"quantity": "the tetragonal (P4₂/nmc) phase's energy over the polar phase's, in meV per formula unit", "methods_and_checks": ["DFT, from structures that the learned potential PET-MAD proposed. Each semilocal functional has its own relaxations, and any other method is a single point on those of r²SCAN+rVV10. The nearest checks against measurements follow, for r²SCAN+rVV10. The tetragonal phase's energy over the monoclinic's at 0 K, against the heats of that change in hot HfO2 and ZrO2: 28% too high on 2 values (mark 30%); the change is 98% off. This missed our marks. Whether the dopants with which one lab found a high remanent polarisation (Y, La, Sr, Ba, Nd, Sm and Er) favour polar over monoclinic HfO2, at 6.25%, more than those with a low one (Al, Ga, In, Mg, Co and Ni): 42 of 42 pairs go the right way. This met our marks. The order within either group wasn't tested. Which way HfO2's phases move with more Y, Sr, Ba, Mg or Ce, against experiment: 5 of 6 go the right way. This met our marks. The wrong one is Mg's."], "members": [{"member": "Hf0.5Zr0.5O2", "note": "Its own record lists a doubt. The cell that is listed as tetragonal is so only on average. It has distorted with the cell's own period, and only 38% of the Hf and Zr that could have eight bonds keep them. An undistorted tetragonal phase would lie higher.", "r²SCAN+rVV10": 51.5, "r²SCAN": 43.1, "PBEsol": 48.4, "LDA": 49.6, "HSE06": 40.2}, {"member": "HfO2", "note": "Its own record lists a doubt. The cell that is listed as tetragonal is so only on average. It has distorted with the cell's own period, and only 25% of the Hf and Zr that could have eight bonds keep them. An undistorted tetragonal phase would lie higher.", "r²SCAN+rVV10": 56.3, "r²SCAN": 44.6, "PBEsol": 49.7, "LDA": 56.2, "HSE06": 39.9}, {"member": "ZrO2", "note": "Its own record lists a doubt. The cell that is listed as tetragonal is so only on average. It has distorted with the cell's own period, and only 34% of the Hf and Zr that could have eight bonds keep them. An undistorted tetragonal phase would lie higher.", "r²SCAN+rVV10": 41.7, "r²SCAN": 31.6, "PBEsol": 36.6, "LDA": 40.9, "HSE06": 26.8}], "agreement": {"margin": 2.0, "all methods": {"on_each_member's_sign": {"agree": 3, "disagree": 0}, "on_each_pair's_order": {"agree": 2, "disagree": 0, "too_close_to_tell": 1}}, "r²SCAN against r²SCAN+rVV10": {"on_each_member's_sign": {"agree": 3, "disagree": 0}, "on_each_pair's_order": {"agree": 2, "disagree": 0, "too_close_to_tell": 1}, "mean_difference": -10.1, "mean_absolute_difference_as_percent_of_the_mean_size": 20.2, "mean_absolute_difference_in_changes_between_members_as_percent_of_their_mean_size": 22.6}, "PBEsol against r²SCAN+rVV10": {"on_each_member's_sign": {"agree": 3, "disagree": 0}, "on_each_pair's_order": {"agree": 2, "disagree": 0, "too_close_to_tell": 1}, "mean_difference": -4.93, "mean_absolute_difference_as_percent_of_the_mean_size": 9.9, "mean_absolute_difference_in_changes_between_members_as_percent_of_their_mean_size": 24.0}, "LDA against r²SCAN+rVV10": {"on_each_member's_sign": {"agree": 3, "disagree": 0}, "on_each_pair's_order": {"agree": 3, "disagree": 0}, "mean_difference": -0.933, "mean_absolute_difference_as_percent_of_the_mean_size": 1.9, "mean_absolute_difference_in_changes_between_members_as_percent_of_their_mean_size": 12.3}, "HSE06 against r²SCAN+rVV10": {"on_each_member's_sign": {"agree": 3, "disagree": 0}, "on_each_pair's_order": {"agree": 2, "disagree": 0, "too_close_to_tell": 1}, "mean_difference": -14.2, "mean_absolute_difference_as_percent_of_the_mean_size": 28.5, "mean_absolute_difference_in_changes_between_members_as_percent_of_their_mean_size": 34.9}}}, {"quantity": "the polar phase's gap, in eV", "methods_and_checks": ["DFT, from structures that the learned potential PET-MAD proposed. Each semilocal functional has its own relaxations, and any other method is a single point on those of r²SCAN+rVV10. The gap counts a defect's level. The nearest checks against measurements follow. The HSE06 gap, against a film of Hf0.5Zr0.5O2: 6% too high on 1 value (mark 10%). This met our marks."], "members": [{"member": "Hf0.5Zr0.5O2", "r²SCAN+rVV10": 2.97, "r²SCAN": 2.96, "PBEsol": 2.5, "LDA": 2.42, "HSE06": 3.79}, {"member": "HfO2", "r²SCAN+rVV10": 3.19, "r²SCAN": 3.19, "PBEsol": 2.7, "LDA": 2.6, "HSE06": 4.03}, {"member": "ZrO2", "r²SCAN+rVV10": 2.71, "r²SCAN": 2.7, "PBEsol": 2.26, "LDA": 2.2, "HSE06": 3.53}], "agreement": {"margin": 0.03, "all methods": {"on_each_member's_sign": {"agree": 3, "disagree": 0}, "on_each_pair's_order": {"agree": 3, "disagree": 0}}, "r²SCAN against r²SCAN+rVV10": {"on_each_member's_sign": {"agree": 3, "disagree": 0}, "on_each_pair's_order": {"agree": 3, "disagree": 0}, "mean_difference": -0.00667, "mean_absolute_difference_as_percent_of_the_mean_size": 0.2, "mean_absolute_difference_in_changes_between_members_as_percent_of_their_mean_size": 2.1}, "PBEsol against r²SCAN+rVV10": {"on_each_member's_sign": {"agree": 3, "disagree": 0}, "on_each_pair's_order": {"agree": 3, "disagree": 0}, "mean_difference": -0.47, "mean_absolute_difference_as_percent_of_the_mean_size": 15.9, "mean_absolute_difference_in_changes_between_members_as_percent_of_their_mean_size": 8.3}, "LDA against r²SCAN+rVV10": {"on_each_member's_sign": {"agree": 3, "disagree": 0}, "on_each_pair's_order": {"agree": 3, "disagree": 0}, "mean_difference": -0.55, "mean_absolute_difference_as_percent_of_the_mean_size": 18.6, "mean_absolute_difference_in_changes_between_members_as_percent_of_their_mean_size": 16.7}, "HSE06 against r²SCAN+rVV10": {"on_each_member's_sign": {"agree": 3, "disagree": 0}, "on_each_pair's_order": {"agree": 3, "disagree": 0}, "mean_difference": 0.827, "mean_absolute_difference_as_percent_of_the_mean_size": 28.0, "mean_absolute_difference_in_changes_between_members_as_percent_of_their_mean_size": 4.2}}}, {"quantity": "the barrier to uniform reversal by the tetragonal structure, in meV per formula unit", "methods_and_checks": ["DFT, from structures that the learned potential PET-MAD proposed. Each semilocal functional has its own relaxations, and any other method is a single point on those of r²SCAN+rVV10. A barrier is its top over the starting state, so it leaves out the larger climb from any lower structure on the way. Barriers have no measured values. The nearest checks against measurements follow, for r²SCAN+rVV10. The steepest slope of a uniform reversal's energy against its polarisation, on the route where it's least, against the coercive fields along c of (111) HfO2 films with Ce, Y or Zr: 7.7 times as large on 5 values (mark 50%). This missed our marks. Films switch by nuclei and moving walls."], "members": [{"member": "Hf0.5Zr0.5O2", "note": "No value, for a reason that its own record gives."}, {"member": "HfO2", "r²SCAN+rVV10": 121.8, "r²SCAN": 107.4, "PBEsol": 116.9, "LDA": 129.8, "HSE06": 100.4}, {"member": "ZrO2", "note": "Its own record lists a doubt. A force of 0.08 eV/Å is left in the top of the route by the tetragonal structure. In r²SCAN+rVV10 the band by the tetragonal structure turns sharply at its highest image, which thus wasn't climbing when the band ended. So that barrier is only that image's height, and may be no saddle's.", "r²SCAN+rVV10": 101.0, "r²SCAN": 84.0, "PBEsol": 92.7, "LDA": 107.8, "HSE06": 78.2}], "agreement": {"margin": 2.0, "all methods": {"on_each_member's_sign": {"agree": 2, "disagree": 0}, "on_each_pair's_order": {"agree": 1, "disagree": 0}}, "r²SCAN against r²SCAN+rVV10": {"on_each_member's_sign": {"agree": 2, "disagree": 0}, "on_each_pair's_order": {"agree": 1, "disagree": 0}, "mean_difference": -15.7, "mean_absolute_difference_as_percent_of_the_mean_size": 14.1, "mean_absolute_difference_in_changes_between_members_as_percent_of_their_mean_size": 12.5}, "PBEsol against r²SCAN+rVV10": {"on_each_member's_sign": {"agree": 2, "disagree": 0}, "on_each_pair's_order": {"agree": 1, "disagree": 0}, "mean_difference": -6.6, "mean_absolute_difference_as_percent_of_the_mean_size": 5.9, "mean_absolute_difference_in_changes_between_members_as_percent_of_their_mean_size": 16.3}, "LDA against r²SCAN+rVV10": {"on_each_member's_sign": {"agree": 2, "disagree": 0}, "on_each_pair's_order": {"agree": 1, "disagree": 0}, "mean_difference": 7.4, "mean_absolute_difference_as_percent_of_the_mean_size": 6.6, "mean_absolute_difference_in_changes_between_members_as_percent_of_their_mean_size": 5.8}, "HSE06 against r²SCAN+rVV10": {"on_each_member's_sign": {"agree": 2, "disagree": 0}, "on_each_pair's_order": {"agree": 1, "disagree": 0}, "mean_difference": -22.1, "mean_absolute_difference_as_percent_of_the_mean_size": 19.8, "mean_absolute_difference_in_changes_between_members_as_percent_of_their_mean_size": 6.7}}}, {"quantity": "the barrier to uniform reversal across the cation planes, in meV per formula unit", "methods_and_checks": ["DFT, from structures that the learned potential PET-MAD proposed. Each semilocal functional has its own relaxations, and any other method is a single point on those of r²SCAN+rVV10. A barrier is its top over the starting state, so it leaves out the larger climb from any lower structure on the way. Barriers have no measured values. The nearest checks against measurements follow, for r²SCAN+rVV10. The steepest slope of a uniform reversal's energy against its polarisation, on the route where it's least, against the coercive fields along c of (111) HfO2 films with Ce, Y or Zr: 7.7 times as large on 5 values (mark 50%). This missed our marks. Films switch by nuclei and moving walls."], "members": [{"member": "Hf0.5Zr0.5O2", "r²SCAN+rVV10": 67.3, "r²SCAN": 73.2, "PBEsol": 70.5, "LDA": 69.8, "HSE06": 83.1}, {"member": "HfO2", "r²SCAN+rVV10": 91.4, "r²SCAN": 98.7, "PBEsol": 91.9, "LDA": 90.5, "HSE06": 108.9}, {"member": "ZrO2", "r²SCAN+rVV10": 65.6, "r²SCAN": 72.1, "PBEsol": 67.8, "LDA": 67.2, "HSE06": 83.5}], "agreement": {"margin": 2.0, "all methods": {"on_each_member's_sign": {"agree": 3, "disagree": 0}, "on_each_pair's_order": {"agree": 2, "disagree": 0, "too_close_to_tell": 1}}, "r²SCAN against r²SCAN+rVV10": {"on_each_member's_sign": {"agree": 3, "disagree": 0}, "on_each_pair's_order": {"agree": 2, "disagree": 0, "too_close_to_tell": 1}, "mean_difference": 6.57, "mean_absolute_difference_as_percent_of_the_mean_size": 8.8, "mean_absolute_difference_in_changes_between_members_as_percent_of_their_mean_size": 5.4}, "PBEsol against r²SCAN+rVV10": {"on_each_member's_sign": {"agree": 3, "disagree": 0}, "on_each_pair's_order": {"agree": 2, "disagree": 0, "too_close_to_tell": 1}, "mean_difference": 1.97, "mean_absolute_difference_as_percent_of_the_mean_size": 2.6, "mean_absolute_difference_in_changes_between_members_as_percent_of_their_mean_size": 10.5}, "LDA against r²SCAN+rVV10": {"on_each_member's_sign": {"agree": 3, "disagree": 0}, "on_each_pair's_order": {"agree": 2, "disagree": 0, "too_close_to_tell": 1}, "mean_difference": 1.07, "mean_absolute_difference_as_percent_of_the_mean_size": 2.2, "mean_absolute_difference_in_changes_between_members_as_percent_of_their_mean_size": 13.2}, "HSE06 against r²SCAN+rVV10": {"on_each_member's_sign": {"agree": 3, "disagree": 0}, "on_each_pair's_order": {"agree": 2, "disagree": 0, "too_close_to_tell": 1}, "mean_difference": 17.1, "mean_absolute_difference_as_percent_of_the_mean_size": 22.8, "mean_absolute_difference_in_changes_between_members_as_percent_of_their_mean_size": 8.1}}}, {"quantity": "the barrier on the lowest free path found, in meV per formula unit", "methods_and_checks": ["DFT, from structures that the learned potential PET-MAD proposed. Each semilocal functional has its own relaxations, and any other method is a single point on those of r²SCAN+rVV10. A barrier is its top over the starting state, so it leaves out the larger climb from any lower structure on the way. On a free path the rows of atoms needn't reverse in step, so its barrier depends on the cell's size. The main method is r²SCAN+rVV10. The other methods have only the saddle that is highest in the main one. Barriers have no measured values. The nearest checks against measurements follow, for r²SCAN+rVV10. The steepest slope of a uniform reversal's energy against its polarisation, on the route where it's least, against the coercive fields along c of (111) HfO2 films with Ce, Y or Zr: 7.7 times as large on 5 values (mark 50%). This missed our marks. Films switch by nuclei and moving walls."], "members": [{"member": "Hf0.5Zr0.5O2", "note": "Its own record lists a doubt. In PET-MAD the free path passes through a structure 26 meV per formula unit below both polar states. The barrier that is given counts from the start, and the climb out of that structure is larger.", "r²SCAN+rVV10": 19.5, "r²SCAN": 20.7, "PBEsol": 19.1, "LDA": 19.7, "HSE06": 22.6}, {"member": "HfO2", "r²SCAN+rVV10": 30.1, "r²SCAN": 28.6, "PBEsol": 27.6, "LDA": 30.0, "HSE06": 30.8}, {"member": "ZrO2", "r²SCAN+rVV10": 24.8, "r²SCAN": 24.0, "PBEsol": 22.4, "LDA": 25.2, "HSE06": 25.8}], "agreement": {"margin": 2.0, "all methods": {"on_each_member's_sign": {"agree": 3, "disagree": 0}, "on_each_pair's_order": {"agree": 3, "disagree": 0}}, "r²SCAN against r²SCAN+rVV10": {"on_each_member's_sign": {"agree": 3, "disagree": 0}, "on_each_pair's_order": {"agree": 3, "disagree": 0}, "mean_difference": -0.367, "mean_absolute_difference_as_percent_of_the_mean_size": 4.7, "mean_absolute_difference_in_changes_between_members_as_percent_of_their_mean_size": 25.5}, "PBEsol against r²SCAN+rVV10": {"on_each_member's_sign": {"agree": 3, "disagree": 0}, "on_each_pair's_order": {"agree": 3, "disagree": 0}, "mean_difference": -1.77, "mean_absolute_difference_as_percent_of_the_mean_size": 7.1, "mean_absolute_difference_in_changes_between_members_as_percent_of_their_mean_size": 19.8}, "LDA against r²SCAN+rVV10": {"on_each_member's_sign": {"agree": 3, "disagree": 0}, "on_each_pair's_order": {"agree": 3, "disagree": 0}, "mean_difference": 0.167, "mean_absolute_difference_as_percent_of_the_mean_size": 0.9, "mean_absolute_difference_in_changes_between_members_as_percent_of_their_mean_size": 4.7}, "HSE06 against r²SCAN+rVV10": {"on_each_member's_sign": {"agree": 3, "disagree": 0}, "on_each_pair's_order": {"agree": 3, "disagree": 0}, "mean_difference": 1.6, "mean_absolute_difference_as_percent_of_the_mean_size": 6.5, "mean_absolute_difference_in_changes_between_members_as_percent_of_their_mean_size": 22.6}}}, {"quantity": "the polarisation that reverses by the tetragonal structure, in μC/cm²", "methods_and_checks": ["DFT, from structures that the learned potential PET-MAD proposed. Each semilocal functional has its own relaxations, and any other method is a single point on those of r²SCAN+rVV10. The nearest checks against measurements follow, for r²SCAN+rVV10. The polarisation by the tetragonal route, against spontaneous ones inferred from Y-doped HfO2 films: 12% off on 3 values (mark 20%). This met our marks. That polarisation, against √3 times the remanent one of (111) HfO2 films with Ce, Y or Zr: 2.1 times as large on 5 values (mark 20%); the changes are 46% off; 2 of 2 go the right way. This missed our marks. A remanent value counts only the part of a film that is polar and switches."], "members": [{"member": "Hf0.5Zr0.5O2", "r²SCAN+rVV10": 65.8, "r²SCAN": 63.5, "PBEsol": 65.7, "LDA": 67.8}, {"member": "HfO2", "r²SCAN+rVV10": 64.0, "r²SCAN": 61.6, "PBEsol": 63.7, "LDA": 66.1}, {"member": "ZrO2", "r²SCAN+rVV10": 65.4, "r²SCAN": 63.2, "PBEsol": 65.5, "LDA": 67.5}], "agreement": {"margin": 0.3, "all methods": {"on_each_member's_sign": {"agree": 3, "disagree": 0}, "on_each_pair's_order": {"agree": 2, "disagree": 0, "too_close_to_tell": 1}}, "r²SCAN against r²SCAN+rVV10": {"on_each_member's_sign": {"agree": 3, "disagree": 0}, "on_each_pair's_order": {"agree": 2, "disagree": 0, "too_close_to_tell": 1}, "mean_difference": -2.3, "mean_absolute_difference_as_percent_of_the_mean_size": 3.5, "mean_absolute_difference_in_changes_between_members_as_percent_of_their_mean_size": 11.1}, "PBEsol against r²SCAN+rVV10": {"on_each_member's_sign": {"agree": 3, "disagree": 0}, "on_each_pair's_order": {"agree": 2, "disagree": 0, "too_close_to_tell": 1}, "mean_difference": -0.1, "mean_absolute_difference_as_percent_of_the_mean_size": 0.3, "mean_absolute_difference_in_changes_between_members_as_percent_of_their_mean_size": 22.2}, "LDA against r²SCAN+rVV10": {"on_each_member's_sign": {"agree": 3, "disagree": 0}, "on_each_pair's_order": {"agree": 2, "disagree": 0, "too_close_to_tell": 1}, "mean_difference": 2.07, "mean_absolute_difference_as_percent_of_the_mean_size": 3.2, "mean_absolute_difference_in_changes_between_members_as_percent_of_their_mean_size": 5.6}}}, {"quantity": "the polarisation that reverses across the cation planes, in μC/cm²", "methods_and_checks": ["DFT, from structures that the learned potential PET-MAD proposed. Each semilocal functional has its own relaxations, and any other method is a single point on those of r²SCAN+rVV10. The nearest checks against measurements follow, for r²SCAN+rVV10. The polarisation by the tetragonal route, against spontaneous ones inferred from Y-doped HfO2 films: 12% off on 3 values (mark 20%). This met our marks. That polarisation, against √3 times the remanent one of (111) HfO2 films with Ce, Y or Zr: 2.1 times as large on 5 values (mark 20%); the changes are 46% off; 2 of 2 go the right way. This missed our marks. A remanent value counts only the part of a film that is polar and switches."], "members": [{"member": "Hf0.5Zr0.5O2", "r²SCAN+rVV10": 53.3, "r²SCAN": 54.8, "PBEsol": 53.6, "LDA": 53.4}, {"member": "HfO2", "r²SCAN+rVV10": 54.9, "r²SCAN": 56.5, "PBEsol": 55.3, "LDA": 54.8}, {"member": "ZrO2", "r²SCAN+rVV10": 51.5, "r²SCAN": 53.2, "PBEsol": 52.1, "LDA": 51.9}], "agreement": {"margin": 0.3, "all methods": {"on_each_member's_sign": {"agree": 3, "disagree": 0}, "on_each_pair's_order": {"agree": 3, "disagree": 0}}, "r²SCAN against r²SCAN+rVV10": {"on_each_member's_sign": {"agree": 3, "disagree": 0}, "on_each_pair's_order": {"agree": 3, "disagree": 0}, "mean_difference": 1.6, "mean_absolute_difference_as_percent_of_the_mean_size": 3.0, "mean_absolute_difference_in_changes_between_members_as_percent_of_their_mean_size": 5.9}, "PBEsol against r²SCAN+rVV10": {"on_each_member's_sign": {"agree": 3, "disagree": 0}, "on_each_pair's_order": {"agree": 3, "disagree": 0}, "mean_difference": 0.433, "mean_absolute_difference_as_percent_of_the_mean_size": 0.8, "mean_absolute_difference_in_changes_between_members_as_percent_of_their_mean_size": 8.8}, "LDA against r²SCAN+rVV10": {"on_each_member's_sign": {"agree": 3, "disagree": 0}, "on_each_pair's_order": {"agree": 3, "disagree": 0}, "mean_difference": 0.133, "mean_absolute_difference_as_percent_of_the_mean_size": 0.4, "mean_absolute_difference_in_changes_between_members_as_percent_of_their_mean_size": 14.7}}}]}